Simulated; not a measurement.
{"formula": "ZrMn2", "space_group": "P6_3/mmc", "property": "magnetic moments under pressure", "method": {"name": "r²SCAN, from cells of slightly less and more volume with the shape and atoms relaxed, at 0 K", "program": "dft", "known_error": "In our tests of r²SCAN on three strongly magnetic metals, the net moment's fall with pressure was within 12% of the measured one in two of them, but three times too small in YFe₂, and in 29 crystals whose d ln m/d ln V was 1 or more, another meta-GGA found no magnetic order in half, and typically differed by a factor of two in the rest."}, "notes": ["r²SCAN can give V, Cr or Mn moments that are too large, or that the real metal lacks, and may then make it far too soft. In one test, on ten metals in which a third or more of the atoms were of those elements and had at least 1 μB, three bulk moduli were 24 to 43% below the measured ones, and the rest within 18%.", "The remaining notes are on the crystal's structure and ground state.", "A non-collinear magnetic order, of which none was calculated, may be lower.", "r²SCAN can give a metal moments that are too large, or that the real one lacks, and can choose the wrong order.", "r²SCAN's large moments on Mn made several metals' volumes over 5% too large in our tests."], "caution": "The crystal's structure or ground state is in some doubt; see the notes after the results.", "values": {"log_moment_slope_with_log_volume": 1.19, "hydrostatic_bulk_modulus_GPa": 84.2}, "structure": {"cell": {"a": 5.241, "c": 8.384}, "sites": [["Zr", "4f", "1/3", "2/3", 0.069], ["Mn", "2a", 0, 0, 0], ["Mn", "6h", 0.8294, 0.6588, 0.25]], "relaxed_in": "r²SCAN", "starting_structure": "a calculated one from the Materials Project"}, "measured": ["The measured bulk modulus is 150 GPa, by high-pressure x-ray diffraction (Rotter et al., Physical Review B, 2006).", "A bulk modulus that is fitted to volumes under pressure depends on how fast the fit lets it rise with pressure, and can be off by several per cent. At room temperature it also tends to lie below its value at 0 K."], "ground_state": {"method": "r²SCAN", "program": "dft", "energy_above_hull_meV_per_atom": 0, "magnetic_order": "antiferromagnetic"}, "notes_on_the_results": {"notes": ["With 2% less and more volume (steps of 0.02 in ln V), and the shape and atoms relaxed, in the same magnetic order, the pressure changes by +1.75 and −1.62 GPa, which is a bulk modulus of 84.2 GPa. Each 1% of volume changes a by 0.33% and c by 0.33%.", "The integral of the spin density's size, which is 2.54 μB per atom, changes by −2.43% when squeezed and by +2.32% when stretched, so d ln m/d ln V is 1.19.", "The remaining notes are on the crystal's structure and ground state.", "In its magnetic order, a distortion strains the crystal by up to 1.3% and shifts atoms by up to 0.08 Å, which is averaged out in the structure that is given."]}, "run_times": {"this_property": ["r²SCAN relaxation in a fixed cell, 6 runs (24 atoms, 224 k-points, spin-polarised): from 38 s (2 steps) to 85 s (4 steps) on 16 vCPUs (AMD EPYC), summing to 5.7 min."]}}